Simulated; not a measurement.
{"formula": "CsK2Al3F12", "space_group": "R-3m", "property": "orbital make-up of the electronic states", "method": {"name": "r²SCAN, with Löwdin's projections of the states", "program": "our DFT code", "known_error": "In our tests on 61 crystals, our DFT code and VASP agreed within 0.05 eV on a centre and 1 point on a share nine times in ten, but another choice of orbitals often changes a share by 10 to 60% of itself, and typically moves a centre by 0.1 eV, or by 0.3 for an early metal's d and 0.7 for a metal's p."}, "notes": ["Our DFT code projects the states on free atoms' orbitals, made orthogonal by Löwdin's method, and our own script averages over energy, so counts and shares are approximate.", "A shell's centre is the mean energy of the middle 80% of its filled states, over all its element's atoms, and its marks are the means around their 10% and 90% points. Its count includes its share of the bonds, so a formally empty shell has one too.", "What a shell has below the lowest energy that is counted, as in the 2s bands of N, O and F, is left out, so its count can be short.", "Energies are from the valence-band top, and states are counted down to −12 eV, or −17 for Cs 5p and K 3p. A shell may have gaps between its marks, so its centre is a mean and needn't be a level. Weight in a distant band can pull a mark far out, and the centre too.", "The shares of the highest filled and the lowest empty state are means over any states that are degenerate with them. Those within 0.3 eV can differ, since a flatter band nearby can outweigh that state.", "The empty d shell of Cs isn't projected on, so the other atoms' shares take in part of that weight.", "These states are calculated without spin–orbit coupling, which would split Cs 5p.", "The remaining notes are on the crystal's structure and ground state.", "The gap of a halide in r²SCAN is typically 25 to 35% too narrow, by our tests."], "caution": "Some of these results are doubtful; see the notes after them.", "structure": {"cell": {"a": 7.066, "c": 18.671}, "sites": [["Cs", "3a", 0, 0, 0], ["K", "6c", 0, 0, 0.3669], ["Al", "9d", 0.5, 0, 0.5], ["F", "18h", 0.1249, 0.8751, 0.1501], ["F", "18h", 0.1347, 0.8653, 0.7422]], "relaxed_in": "r²SCAN", "starting_structure": "a calculated one from the Alexandria database"}, "values": {"filled_shells": {"Cs 5p": {"electrons_per_atom": 5.9, "centre_eV": -3.75, "lower_mark_eV": -4.5, "upper_mark_eV": -0.9}, "K 3p": {"electrons_per_atom": 6.0, "centre_eV": -10.17, "lower_mark_eV": -10.2, "upper_mark_eV": -10.1}, "Al 3p": {"electrons_per_atom": 0.5, "centre_eV": -3.63, "lower_mark_eV": -5.0, "upper_mark_eV": -1.6}, "F 2p": {"electrons_per_atom": 5.7, "centre_eV": -1.92, "lower_mark_eV": -4.4, "upper_mark_eV": -0.3}}, "shares_within_0.3_eV_of_the_valence_band_top_percent": {"F 2p": 91, "the rest": 8}, "shares_within_0.3_eV_of_the_conduction_band_bottom_percent": {"F 2p": 1, "Al 3p": 1, "the rest": 98}, "shares_of_the_highest_filled_state_percent": {"F 2p": 90, "the rest": 10}, "shares_of_the_lowest_empty_state_percent": {"the rest": 100}}, "ground_state": {"method": "r²SCAN", "program": "our DFT code", "energy_above_hull_meV_per_atom": 64, "magnetic_order": "none"}, "notes_on_the_results": {"notes": ["The highest energy at which Cs 5p holds most of the states is −4.21 eV, with no empty range between that and the next filled states. The highest energy at which K 3p holds most of the states is −10.06 eV, and the next band begins 4.20 eV above that.", "The rest of the states lies in shells that aren't named, such as most elements' outer s, or in no orbital, as between the atoms. At the conduction-band bottom it is so large that the named shells are a poor description. Most metals' empty p shells aren't projected on, so their neighbours' counts and shares take in part of that weight."]}, "run_times": {"this_property": ["Our DFT code, r²SCAN single point with density of states (18 atoms, 5×5×5 k-mesh, 10×10×10 k-mesh for the density of states): 20 s on 16 vCPUs (Intel Xeon)."]}}